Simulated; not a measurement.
{"reaction": "[Sc(OH)3]2 → 2 Sc(OH)3", "what": "Splitting the dimer of trihydroxoscandium, in the gas", "ligands": {"OH": "hydroxo"}, "about": "Each species is calculated as one uncharged molecule in vacuum, in its lowest form found, whatever its form in a real solid, liquid or vapour. Molecules are chosen to fill series, and some have never been made.", "series": ["Splitting the dimer of M(OH)3, in the gas", "Splitting the dimer of ScZ3, in the gas"], "method": {"program": "The DFT code, in Gaussian basis sets, with all electrons and scalar relativity (X2C).", "structures": "Shapes, conformers and spins were searched with the learned potential OrbMol-v2. The lowest few of each spin were then relaxed in PBE0-D3(BJ), which also gave the harmonic vibrations. That used x2c-TZVPPall on C and H, and the energies' basis on other atoms.", "energies": "Single points on those structures, each with a search for lower electronic states, in x2c-TZVPPall (quadruple zeta from K on) with added diffuse functions, and with no counterpoise correction. Open shells are unrestricted, and so is a singlet where that lowers it. Each species has the spin that is lowest in ωB97M-V, which is the main method. ωB97M(2) is a double hybrid.", "CCSD(T)": "On restricted Hartree–Fock orbitals, in x2c-TZVPPall, plus MP2's change on going to x2c-QZVPPall with added diffuse functions. Hf to Hg instead have cc-pwCVTZ-PP and cc-pwCVQZ-PP, with core potentials. The valence is correlated, with any shells just under it, and the rest is frozen. It isn't extrapolated to a complete basis.", "thermal_terms": "An ideal gas at 1 bar, of rigid rotors with PBE0-D3(BJ)'s unscaled harmonic vibrations. The entropy of modes under about 100 cm⁻¹ is damped by Grimme's formula. Only one conformer counts, so entropies and free energies of floppy molecules are rough. All the methods share these terms, and the spin–orbit shift.", "charges_and_bond_orders": "Intrinsic charges and spin populations come from the DFT code's own form of intrinsic atomic orbitals, and bond orders are Wiberg–Mayer indices in similar orbitals.", "spin_orbit_coupling": "Only degenerate radicals' first-order lowering is counted, from their PBE0 orbitals, or for a free atom from the DFT code's built-in PBE atom."}, "check_against_measurements": "This reaction counts as unchecked, as the check had too few cases like it. On 20 measured enthalpies of splitting dimers (halides of Li, Na, K, Al, Ga, In, Sn and Fe, and Al2Me6), ωB97M-V is off by a mean of 5 kJ/mol (3.1%), and passes the marks that were set beforehand.", "check_of_the_search": "Of 139 random reactions that were searched again, with 2.5 times the effort and other random starts, 0 of 263 species and 2 of 32 saddles came out over 4 kJ/mol lower. The largest fall in a barrier was 41 kJ/mol (13%). The reaction enthalpies moved by a mean of 0.1 kJ/mol (0.04%). That leaves out 1 whose repeat hadn't ended.", "doubts": ["Some of these results are doubtful; see the notes after them."], "products_less_reactants": {"enthalpy_at_298_K_kJ_per_mol": {"ωB97M-V": 263.8, "PBE0-D3(BJ)": 259.2, "r²SCAN-D4": 261.9, "ωB97M(2)": 273.7, "CCSD(T)": 288.9}, "agreement": "The 5 values agree on its sign. They span 30 kJ/mol, or 11% of ωB97M-V's.", "its_parts_kJ_per_mol": {"ωB97M-V electronic energy": 270.7, "spin–orbit shift": 0.0, "PBE0-D3(BJ) zero-point energy": -7.8, "heating to 298 K": 1.0}, "PBE0-D3(BJ)_entropy_at_298_K_J_per_mol_K": 176, "ωB97M-V_Gibbs_energy_at_1_bar_kJ_per_mol": {"298 K": 211, "500 K": 174, "700 K": 137}, "D3(BJ)_dispersion's_part_of_PBE0's_value_kJ_per_mol": 11.6}, "ceilings_on_the_rate": {"method": "A rough ceiling, as no path was searched: the equilibrium constant, times the rate at which the two products would rejoin if every collision of hard spheres 5 Å across did so, and at most kT/h. A barrier to rejoining, a change of spin or the need to line up makes the real rate lower, perhaps by powers of ten. It's the forward rate alone, in the high-pressure limit, so a small molecule at a reactor's pressure can be far slower, and a surface far faster. The rates aren't checked against measurements, and an error of 10 kJ/mol changes one 8-fold at 300 °C. The methods share their entropies, whose error can be tenfold too, and isn't in the spread.", "200 °C": {"log10_of_the_rate_per_s": {"ωB97M-V": -10.3, "PBE0-D3(BJ)": -9.8, "r²SCAN-D4": -10.1, "ωB97M(2)": -11.4, "CCSD(T)": -13.1}, "spread_across_methods_in_powers_of_ten": 3.3, "in_ωB97M-V": {"set_by": "the products' parting", "ΔH_kJ_per_mol": 262, "log10_of_the_prefactor_of_exp(−ΔH/RT)_per_s": 18.6}}, "300 °C": {"log10_of_the_rate_per_s": {"ωB97M-V": -5.2, "PBE0-D3(BJ)": -4.8, "r²SCAN-D4": -5.0, "ωB97M(2)": -6.1, "CCSD(T)": -7.5}, "spread_across_methods_in_powers_of_ten": 2.7, "in_ωB97M-V": {"set_by": "the products' parting", "ΔH_kJ_per_mol": 260, "log10_of_the_prefactor_of_exp(−ΔH/RT)_per_s": 18.5}}, "400 °C": {"log10_of_the_rate_per_s": {"ωB97M-V": -1.6, "PBE0-D3(BJ)": -1.3, "r²SCAN-D4": -1.5, "ωB97M(2)": -2.4, "CCSD(T)": -3.6}, "spread_across_methods_in_powers_of_ten": 2.3, "in_ωB97M-V": {"set_by": "the products' parting", "ΔH_kJ_per_mol": 259, "log10_of_the_prefactor_of_exp(−ΔH/RT)_per_s": 18.4}}}, "species": [{"species": "[Sc(OH)3]2", "name": "trihydroxoscandium dimer", "formula": "H6O6Sc2", "spin": "singlet", "starts_relaxed": {"by the learned potential": 88, "by DFT, until clearly higher": 2}, "in_PBE0-D3(BJ)": {"bonds_to_the_centre": [{"ligand": "OH", "count": 4, "distances_Å": {"Sc–O": 1.869}, "bond_order": 0.94, "relaxed_force_constant_N_per_m": 293, "ligand's_intrinsic_charge_e": -0.48}, {"ligand": "OH", "count": 2, "binds": "bridging", "distances_Å": {"Sc–O": [2.079, 2.08]}, "sum_of_those_bonds'_orders": 0.94, "ligand's_intrinsic_charge_e": -0.48}], "angles_degrees": {"O–Sc–O": [79, 110, 116, 118]}, "distance_between_the_centres_Å": 3.213, "bond_order_between_the_centres": 0.0, "centre's_charge_e": {"intrinsic": 1.44, "Bader": 2.14}, "dipole_moment_D": 0.03, "highest_filled_level_eV": -8.23, "orbital_gap_eV": 7.42, "zero_point_energy_kJ_per_mol": 203.9, "entropy_at_298_K_J_per_mol_K": 507, "strongest_harmonic_infrared_bands_[cm⁻¹,km/mol]": [[313, 601], [491, 270], [708, 524], [731, 596], [4024, 632]], "atoms_Å": "Sc 0.000 0.000 0.000; O 1.636 -0.302 0.852; H 2.405 -0.702 1.241; O -1.169 -1.442 -0.217; H -1.596 -2.288 -0.151; O 0.059 1.148 -1.733; H -0.043 0.801 -2.617; Sc -0.776 2.931 -1.062; O -2.408 3.242 -1.919; H -3.166 3.658 -2.313; O 0.397 4.367 -0.837; H 0.839 5.207 -0.894; O -0.842 1.780 0.668; H -0.745 2.127 1.554"}}, {"species": "Sc(OH)3", "name": "trihydroxoscandium", "formula": "H3O3Sc", "spin": "singlet", "starts_relaxed": {"by the learned potential": 32, "by DFT, until clearly higher": 3}, "in_PBE0-D3(BJ)": {"bonds_to_the_centre": [{"ligand": "OH", "count": 3, "distances_Å": {"Sc–O": 1.874}, "bond_order": 0.91, "relaxed_force_constant_N_per_m": 298, "ligand's_intrinsic_charge_e": -0.5}], "angles_degrees": {"O–Sc–O": [120]}, "centre's_charge_e": {"intrinsic": 1.49, "Bader": 2.14}, "dipole_moment_D": 0.0, "highest_filled_level_eV": -8.27, "orbital_gap_eV": 6.87, "zero_point_energy_kJ_per_mol": 98.0, "entropy_at_298_K_J_per_mol_K": 341, "strongest_harmonic_infrared_bands_[cm⁻¹,km/mol]": [[158, 64], [244, 399], [398, 450], [732, 657], [4015, 442]], "atoms_Å": "Sc 0.000 0.000 0.000; O -0.184 -1.130 1.484; H -0.479 -1.455 2.328; O 1.115 -0.496 -1.423; H 1.723 -1.009 -1.945; O -0.931 1.626 -0.062; H -1.243 2.465 -0.383"}}], "notes_on_the_results": {"doubts": ["ωB97M-V's reaction energy is 25 kJ/mol below CCSD(T)'s 296 (both electronic), so the main value is unsure."], "remarks": ["The dimer is bridged by 2 OH."]}, "run_times": ["search over shapes, conformers and spins, with the learned potential OrbMol-v2, 2 runs (7 to 14 atoms): 19 to 138 s each on 4 vCPUs (AMD EPYC).", "PBE0-D3(BJ) relaxations and vibrations, in the DFT code (14 atoms): 354 s on 8 vCPUs (AMD EPYC).", "single points in four functionals, with PBE0's charges and bond orders, in the DFT code (14 atoms): 111 s on 8 vCPUs (AMD EPYC).", "PBE0-D3(BJ) relaxations and vibrations, in the DFT code (7 atoms): 198 s on 4 vCPUs (AMD EPYC).", "single points in four functionals, with PBE0's charges and bond orders, in the DFT code (7 atoms): 37 s on 4 vCPUs (AMD EPYC).", "CCSD(T) in a triple-zeta basis, and MP2 in a quadruple-zeta one, in the DFT code (14 atoms): 475 s on 16 vCPUs (AMD EPYC).", "CCSD(T) in a triple-zeta basis, and MP2 in a quadruple-zeta one, in the DFT code (7 atoms): 26 s on 8 vCPUs (AMD EPYC)."]}